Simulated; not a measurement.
{"formula": "KBa2CoO4", "space_group": "I4/mmm", "property": "orbital make-up of the electronic states", "method": {"name": "r²SCAN+U (U = 2.3 eV on Co), with Löwdin's projections of the states", "program": "our DFT code", "known_error": "In our tests on eleven compounds of Cr to Ni, VASP's U, which acts on other orbitals than our DFT code's, gave the d states 1 to 9 points more of the valence edge, in one made the lowest empty state another band's, and moved the d states' centre up by up to 0.4 eV and the anion's p down by up to 0.6 in the five where those were compared, while another choice of orbitals often changes a share by 10 to 60% of itself."}, "notes": ["Our DFT code projects the states on free atoms' orbitals, made orthogonal by Löwdin's method, and our own script averages over energy, so counts and shares are approximate.", "A shell's centre is the mean energy of the middle 80% of its filled states, over all its element's atoms, and its marks are the means around their 10% and 90% points. Its count includes its share of the bonds, so a formally empty shell has one too.", "What a shell has below the lowest energy that is counted, as in the 2s bands of N, O and F, is left out, so its count can be short.", "Energies are from the valence-band top, and states are counted down to −12 eV, or −17 for K 3p and Ba 5p. A shell may have gaps between its marks, so its centre is a mean and needn't be a level. Weight in a distant band can pull a mark far out, and the centre too.", "The U lowers the filled states of the shell that it acts on and raises the empty ones, so these figures depend on its size.", "The shares of the highest filled and the lowest empty state are means over any states that are degenerate with them. Those within 0.3 eV can differ, since a flatter band nearby can outweigh that state.", "The rest of the states lies in shells that aren't named, such as most elements' outer s, or in no orbital, as between the atoms. Most metals' empty p shells aren't projected on, so their neighbours' counts and shares take in part of that weight.", "The empty d shell of Ba is projected on for the shares, and not for the counts.", "The d shell of Ba is wide enough to take in part of the neighbours' states, so its weight in the filled states can be too high.", "These states are calculated without spin–orbit coupling, which would split Ba 5p.", "The remaining notes are on the crystal's structure and ground state.", "In our tests on oxides, the gap in r²SCAN with a U missed measured ones by 0.5 eV on average, and was about as often too wide as too narrow.", "r²SCAN+U can choose the wrong magnetic order, or give one to a crystal that really has none."], "caution": "The crystal's structure or ground state is in some doubt; see the notes after the results.", "structure": {"cell": {"a": 6.191, "c": 7.089}, "sites": [["K", "2a", 0, 0, 0], ["Ba", "4d", 0, 0.5, 0.25], ["Co", "2b", 0, 0, 0.5], ["O", "8h", 0.2891, 0.2891, 0]], "relaxed_in": "r²SCAN+U (U = 2.3 eV on Co)", "starting_structure": "a calculated one from the Alexandria database"}, "values": {"filled_shells": {"K 3p": {"electrons_per_atom": 5.9, "centre_eV": -13.47, "lower_mark_eV": -13.8, "upper_mark_eV": -13.1}, "Ba 5p": {"electrons_per_atom": 5.9, "centre_eV": -11.59, "lower_mark_eV": -12.0, "upper_mark_eV": -10.9}, "Co 3d": {"electrons_per_atom": 7.0, "centre_eV": -3.83, "lower_mark_eV": -5.3, "upper_mark_eV": -1.0}, "O 2p": {"electrons_per_atom": 5.2, "centre_eV": -2.08, "lower_mark_eV": -4.2, "upper_mark_eV": -0.8}}, "shares_within_0.3_eV_of_the_valence_band_top_percent": {"O 2p": 48, "Co 3d": 45, "Ba 5d": 3, "the rest": 4}, "shares_within_0.3_eV_of_the_conduction_band_bottom_percent": {"Co 3d": 68, "O 2p": 25, "Ba 5d": 4, "the rest": 4}, "shares_of_the_highest_filled_state_percent": {"O 2p": 51, "Co 3d": 43, "Ba 5d": 1, "the rest": 4}, "shares_of_the_lowest_empty_state_percent": {"Co 3d": 85, "O 2p": 10, "Ba 5d": 4, "the rest": 1}}, "ground_state": {"method": "r²SCAN+U", "program": "our DFT code", "energy_above_hull_meV_per_atom": 29, "magnetic_order": "antiferromagnetic", "kind_of_order_is_decided_in_this_method": false}, "notes_on_the_results": {"notes": ["The highest energy at which K 3p holds most of the states is −13.27 eV, and the next band begins 0.60 eV above that. The highest energy at which Ba 5p holds most of the states is −10.82 eV, and the next band begins 5.45 eV above that.", "The remaining notes are on the crystal's structure and ground state.", "The crystal's relaxation moved far from the starting structure.", "The crystal's relaxation began in space group I-42m with 8 atoms in the primitive cell, and ended within 0.03 Å of the higher symmetry of space group I4/mmm.", "The magnetic order is undecided, since the lowest states are too close to rank with confidence.", "The gap depends on the order: in r²SCAN+U and on the same k-points, another state, with a net moment of 2.0 μB per formula unit, has a gap that is 0.30 eV narrower.", "The electrons with a U may settle in several states, and this is the lowest that a search found in this cell."]}, "run_times": {"this_property": ["Our DFT code, r²SCAN+U single point with density of states, 2 runs (16 atoms, 75 k-points, 726-point k-mesh for the density of states, spin-polarised): 2.3 to 2.5 min each on 16 vCPUs (Intel Xeon).", "Of these, the runs added for the analysis of the shells (methods run: r²SCAN+U) used 40 vCPU-minutes.", "Of these, the runs added for the analysis of the band edges (methods run: r²SCAN+U) used 37 vCPU-minutes.", "A calculation may also rest on runs that weren't added for it."]}}